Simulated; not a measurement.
{"formula": "TaB2", "space_group": "P6/mmm", "property": "the thermal expansion, the Grüneisen parameter, and the volume and bulk modulus when warm", "method": {"name": "quasi-harmonic phonons, starting from the crystal as relaxed in r²SCAN", "program": "The DFT code; the learned potential PET-OMAD; the learned potential PET-MAD; the learned potential PET-OMat", "settings": {"functional": "r2SCAN", "axes": false}, "run_in": "r²SCAN", "by_quantity": ["bulk modulus: r²SCAN, Reuss's bound at 300 K", "Grüneisen parameter: r²SCAN, quasi-harmonic to first order, at 300 K", "heat capacity: r²SCAN, quasi-harmonic to first order, at constant pressure, with the electrons' part, if any, at 300 K", "linear thermal expansion: r²SCAN, quasi-harmonic to first order, at 300 K; a mean over directions", "mean linear thermal expansion: r²SCAN, quasi-harmonic to first order; a mean over directions"], "in_general": "Phonons at a few wavevectors are calculated with the crystal pulled and pushed, after relaxing it in the chosen functional. Grüneisen's relation gives the expansion, at the volume of 0 K. Further anharmonicity and magnetic disorder are left out. For 50 simple crystals at 300 K, PBEsol and r²SCAN were typically 5–10% off measurement, and one time in ten a quarter off (Adachi, 2009; Corruccini and Gniewek, 1961; others). The DFT code gives the forces and stresses. Our own scripts take the compliance and the phonons by finite differences, and sum over the modes. Learned potentials, on structures that they relaxed, usually guide the choice of wavevectors and swelling.", "caveats": ["Learned potentials only chose its wavevectors and screened its stability.", "This first-order formula was chosen here over the full quasi-harmonic one because it matched measured expansions better, and this crystal may have been among those compared."]}, "structure": {"cell": {"a": 3.09, "c": 3.306}, "sites": [["Ta", "1a", 0, 0, 0], ["B", "2d", "1/3", "2/3", 0.5]], "relaxed_in": "r²SCAN", "starting_structure": "a measured one from the Crystallography Open Database"}, "values": {"mean_linear_thermal_expansion_at_300_K_by_r²SCAN_in_10⁻⁶/K": 7.2, "mean_linear_thermal_expansion_from_300_to_1000_K_by_r²SCAN_in_10⁻⁶/K": 8.8, "mean_Grüneisen_parameter_at_300_K_by_r²SCAN": 2.16, "thermal_pressure_coefficient_at_300_K_by_r²SCAN_in_MPa/K": 6.57, "Reuss_bulk_modulus_at_300_K_by_r²SCAN_in_GPa": "302.0 (and 314.1 at 0 K without vibrations)", "heat_capacity_at_constant_pressure_at_300_K_by_r²SCAN_in_J/(K·mol_of_atoms)": 17.0, "volume_at_300_K_with_vibrations_by_r²SCAN_in_Å³_per_atom": "9.22 (and 9.11 without them)", "mean_linear_thermal_expansion_at_300_K_in_the_full_quasi-harmonic_approximation_by_r²SCAN_in_10⁻⁶/K": 7.5, "share_of_the_positive_part_of_the_expansion_at_300_K_that_modes_with_a_negative_Grüneisen_parameter_cancel_by_r²SCAN_in_%": 0}, "notes_on_the_results": {"notes": ["Thermal expansion, quasi-harmonic to first order, in the DFT code with r²SCAN. The phonons are frozen waves at 6 special wavevectors, in supercells of up to 12 atoms, with the crystal pulled and pushed by up to 0.8%. The wavevectors were chosen by the learned potentials PET-OMAD and PET-MAD, which give 7.9 and 6.6 × 10⁻⁶/K for the mean coefficient, on structures that the potentials relaxed and DFT didn't. In our tests such a set typically missed a denser one's mean coefficient by 1%, and one time in ten by 4%.", "At 300 K the mean linear coefficient is 7.2 × 10⁻⁶/K. The mean coefficient is 3.7 at 100 K, 5.7 at 200 K, 8.0 at 400 K, 8.6 at 500 K, 9.1 at 700 K, 9.5 at 1000 K and 9.7 at 1300 K, and averages 8.8 from 300 to 1000 K. The modes and the stiffness are kept as at 0 K, so a real crystal's coefficient usually rises further when hot.", "At 300 K the coefficient is the mean Grüneisen parameter, 2.16, times the heat capacity, 3.04 J/(K cm³), over three times the bulk modulus, 306.1 GPa by Reuss's bound, all at the volume that zero-point motion gives at 0 K. The first two multiply to the thermal pressure coefficient, by which the pressure rises at fixed volume: 6.57 MPa/K. The full quasi-harmonic approximation, which lets the crystal soften as it swells and here, as a simplification, takes each frequency as a straight line in the strain, gives 7.5 × 10⁻⁶/K, which is no surer.", "The lowest third of the modes, at 134 cm⁻¹ on average and with 99% of their kinetic energy on Ta, have a Grüneisen parameter of 2.89, and add 4.6 × 10⁻⁶/K to the mean coefficient. For the middle third (511 cm⁻¹, 99% on B) those are 1.55 and 1.6, and for the highest (718 cm⁻¹, 100% on B) 1.42 and 0.9. In our test, a finer set of wavevectors typically moved such a parameter by under 0.1, but by up to 0.4, and a frequency by up to 6%. The electrons add 0.1 × 10⁻⁶/K to the mean coefficient. No mode at these wavevectors has a negative Grüneisen parameter.", "Zero-point motion changes the static crystal's volume by +0.76%, and warming to 300 K by a further +0.39%, which makes 9.22 Å³ per atom. That takes the bulk modulus from the static crystal's 314.1 GPa to 302.0. The heat capacity at 300 K is 16.8 J/(K·mol of atoms) at constant volume, and 17.0 at constant pressure. Of each, 0.2 is the electrons'.", "The calculated modes' frequencies follow, in cm⁻¹ at the volume of 0 K, with each one's Grüneisen parameter under an even pressure in brackets. At q = (1/4, 0, 0), which stands for 12.5% of the zone: 103 (2.63), 113 (1.67), 154 (1.94), 451 (1.57), 488 (1.81), 509 (1.65), 541 (1.46), 773 (1.57), 776 (1.41). At q = (1/4, 0, 1/4), which stands for 25.0% of the zone: 112 (2.89), 121 (2.29), 153 (2.36), 452 (1.50), 497 (1.82), 524 (1.57), 560 (1.39), 764 (1.58), 791 (1.39). At q = (1/4, 0, 1/2), which stands for 12.5% of the zone: 74 (9.03), 126 (2.84), 153 (1.84), 456 (1.43), 522 (1.71), 532 (1.43), 560 (1.50), 778 (1.56), 802 (1.37). At q = (1/4, 1/4, 0), which stands for 12.5% of the zone: 126 (3.32), 154 (2.53), 155 (1.98), 488 (1.81), 494 (1.63), 543 (1.07), 665 (1.28), 741 (1.37), 798 (1.59). At q = (1/4, 1/4, 1/4), which stands for 25.0% of the zone: 135 (3.16), 147 (2.48), 156 (2.06), 515 (1.43), 524 (1.67), 575 (1.16), 643 (1.35), 749 (1.33), 784 (1.62). At q = (1/4, 1/4, 1/2), which stands for 12.5% of the zone: 88 (6.75), 153 (1.96), 164 (2.09), 548 (1.12), 558 (1.53), 585 (1.37), 615 (1.45), 757 (1.30), 766 (1.67). Here q is in the reciprocal axes of the conventional cell.", "In DFT the crystal is stable at the wavevectors that were calculated, near the volume that zero-point motion gives it, and hasn't been tested elsewhere. The electrons are smeared by 0.25 eV, which can hide an instability that comes from states near the Fermi level. The crystal is stable throughout the zone in the learned potentials PET-OMAD, PET-MAD and PET-OMat, on structures that the potentials relaxed and DFT didn't. Left out are defects, melting and other changes of phase, and any anharmonicity beyond the modes' shift with strain."], "on_the_method": {"caveats": ["The wavevectors were chosen by the learned potentials PET-OMAD and PET-MAD, which give 7.9 and 6.6 × 10⁻⁶/K for the mean coefficient, on structures that the potentials relaxed and DFT didn't. In our tests such a set typically missed a denser one's mean coefficient by 1%, and one time in ten by 4%.", "For the middle third (511 cm⁻¹, 99% on B) those are 1.55 and 1.6, and for the highest (718 cm⁻¹, 100% on B) 1.42 and 0.9. In our test, a finer set of wavevectors typically moved such a parameter by under 0.1, but by up to 0.4, and a frequency by up to 6%."]}}, "run_times": {"this_calculation": ["The learned potential PET-OMAD, relaxation, and quasi-harmonic phonons in supercells (3-atom unit cell): 33 s on 4 vCPUs (AMD EPYC).", "The learned potential PET-MAD, relaxation, and quasi-harmonic phonons in supercells (3-atom unit cell): 37 s on 4 vCPUs (AMD EPYC).", "The learned potential PET-OMat, relaxation, and quasi-harmonic phonons in supercells (3-atom unit cell): 33 s on 4 vCPUs (AMD EPYC).", "r²SCAN single point, 14 runs: from 3 s (3 atoms, 6,137 k-points) to 25 s (12 atoms, 240 k-points) on 4 vCPUs (Intel Xeon), summing to 2.9 min.", "r²SCAN single point, 22 runs (12 atoms): from 5 s (252 k-points) to 19 s (270 k-points) on 16 vCPUs, summing to 3.4 min.", "Together these used 73 vCPU-minutes."]}}